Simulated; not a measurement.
{"formula": "LaNiGe", "space_group": "P-6m2", "property": "relaxed structure and formation energy", "method": {"name": "r²SCAN", "program": "dft", "known_error": "On alloys and other crystals with few anions or none in our tests, it missed measured formation enthalpies by 0.05 eV per atom and volumes by 1.5% on average. Its competing phases and elements may have used any of our builds. Put on one zero, their energies agreed within 0.13 meV per atom in nine of ten, but about one magnetic run in fifty ended in another state."}, "notes": ["A learned potential took the relaxation's first steps, and DFT finished it. No distortion of lower symmetry was looked for, except any that an order of spins or orbitals brings, so the crystal may be unstable against one.", "The hull is built from a list of measured and predicted phases of these elements, in the same method. Most of those were relaxed by a learned potential and then loosely by DFT, which in a few left the potential's cell as it was.", "In our tests the cohesive energies of 22 transition metals missed by 0.4 eV per atom on average, and a compound carries its elements' errors in proportion.", "The states at the Fermi level are averaged over about 0.1 eV.", "The formation energy is relative to double hcp La, ferromagnetic fcc Ni and diamond Ge."], "structure": {"cell": {"a": 4.13, "c": 4.319}, "sites": [["La", "1a", 0, 0, 0], ["Ni", "1d", "1/3", "2/3", 0.5], ["Ge", "1f", "2/3", "1/3", 0.5]], "relaxed_in": "r²SCAN", "before_relaxation": {"source": "a calculated one from the Open Quantum Materials Database", "space_group": "P-6m2", "cell": {"a": 4.168, "c": 4.29}, "sites": [["La", "1a", 0, 0, 0], ["Ni", "1d", "1/3", "2/3", 0.5], ["Ge", "1f", "2/3", "1/3", 0.5]]}}, "values": {"formation_energy_eV_per_atom": -0.744, "energy_above_hull_meV_per_atom": 21, "cohesive_energy_eV_per_atom": 4.9, "band_gap_eV": 0.0, "states_at_fermi_level_per_eV_per_atom": 0.87, "unenhanced_sommerfeld_coefficient_mJ_per_K2_per_mol_of_atoms": 2.04, "density_g_per_cm3": 7.03, "volume_Å3_per_atom": 21.26, "magnetic_order": "none", "dimensions_of_bonding": 3, "is_polar": false, "nearest_neighbours_Å": {"Ni–Ge": 2.38, "La–Ni": 3.22}, "neighbours": {"La": "6 Ni at 3.22 Å and 6 Ge at 3.22 Å", "Ni": "3 Ge at 2.38 Å and 6 La at 3.22 Å", "Ge": "3 Ni at 2.38 Å and 6 La at 3.22 Å"}, "lowest_mixture_of_other_formulas": [{"formula": "La2Ni3Ge2", "space_group": "P2_1/c", "share_of_atoms": 0.538, "formation_energy_eV_per_atom": -0.657, "structure_is_by_analogy": true}, {"formula": "La3Ni4Ge4", "space_group": "Immm", "share_of_atoms": 0.282, "formation_energy_eV_per_atom": -0.739, "structure_is_by_analogy": true}, {"formula": "La4Ge3", "space_group": "I-43d", "share_of_atoms": 0.179, "formation_energy_eV_per_atom": -0.974, "structure_is_by_analogy": true}], "energy_above_that_mixture_meV_per_atom": -8}, "notes_on_the_results": {"notes": ["The crystal lies 21 meV per atom above another structure of this formula, one built by analogy with a form of LaNiSi, in space group I4_1md. That structure has a formation energy of −0.765 eV per atom and 21.1 Å³ per atom, and is listed with 6 atoms in its primitive cell. On its own mesh of k-points, that structure's gap is zero in r²SCAN.", "No lower state came from starting with parallel or opposed spins. The first, coarse run had moments, which died in the relaxation."]}, "run_times": {"relaxation_and_ground_state": ["The learned potential PET-OMat, first guess at the structure, which DFT may not use (3 atoms): 8 s on 4 vCPUs (AMD EPYC).", "r²SCAN single point, 10 runs: from 6 s (3 atoms, 6×6×6 k-mesh, spin-polarised) to 33 s (6 atoms, 400 k-points, spin-polarised, light settings) on 4 vCPUs (AMD EPYC), summing to 2.5 min.", "r²SCAN relaxation, 2 runs (3 atoms, 9×9×9 k-mesh, spin-polarised, 5 steps): 12 to 13 s each on 4 vCPUs (AMD EPYC).", "r²SCAN relaxation (3 atoms, 16×16×16 k-mesh, 4 steps): 15 s on 16 vCPUs (Intel Xeon).", "r²SCAN single point with band energies (3 atoms, 900 k-points, bands at 258 k-points): 36 s on 4 vCPUs (Intel Xeon).", "Together these used 19 vCPU-minutes."]}}